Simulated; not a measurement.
{"formula": "V2O3", "space_group": "C2/c", "property": "a calculation that gave no result", "of": {"calculation": "a core-hole calculation", "settings": {"element": "O", "functional": "r2scan+u"}}, "method": {"name": "a core-hole calculation in r²SCAN+U, for the crystal as relaxed in r²SCAN+U (U = 1 eV on V)", "program": "dft"}, "notes": ["The remaining notes are on the crystal's structure and ground state.", "In our tests on oxides, the gap in r²SCAN with a U missed measured ones by 0.5 eV on average, and was about as often too wide as too narrow.", "r²SCAN+U can choose the wrong magnetic order, or give one to a crystal that really has none.", "With a U, an order of the d orbitals can distort a crystal far more than it really does."], "caution": "The crystal's structure or ground state is in some doubt; see the notes after the results.", "structure": {"cell": {"a": 8.631, "b": 5.074, "c": 5.545, "beta": 123.34}, "sites": [["V", "8f", 0.0955, 0.2469, 0.0482], ["O", "4e", 0, 0.0697, 0.25], ["O", "8f", 0.1527, 0.4001, 0.7579]], "relaxed_in": "r²SCAN+U (U = 1 eV on V)", "starting_structure": "a measured one from the Crystallography Open Database"}, "ground_state": {"method": "r²SCAN+U", "program": "dft", "energy_above_hull_meV_per_atom": 0, "magnetic_order": "antiferromagnetic", "kind_of_order_is_decided_in_this_method": false}, "notes_on_the_results": {"notes": ["The DFT code gave no binding energy, since with the hole the supercell's moments or occupations changed by more than it allows for a hole.", "The remaining notes are on the crystal's structure and ground state.", "The crystal's relaxation began in space group R-3c with 10 atoms in the primitive cell, and didn't keep that symmetry.", "The magnetic order is undecided, since the states that were compared may fill their orbitals differently.", "Against the structure on which the magnetic orders were first compared, the lowest one's relaxation strains the crystal by up to 2.5% and shifts atoms by up to 0.07 Å."]}, "run_times": {"this_calculation": ["r²SCAN+U single point (20 atoms, 32 k-points, spin-polarised): 11 s on 4 vCPUs (AMD EPYC).", "PBEsol+U DFPT permittivity and Born charges with their ground state (20 atoms, 160 k-points, 640-point k-mesh for the field's response in a reduced basis, spin-polarised): 7.4 min on 32 vCPUs (AMD EPYC).", "pydefect, image-charge correction: 3 s on 4 vCPUs (AMD EPYC).", "r²SCAN+U ΔSCF core-level binding energy from a ground state and a core-hole run, with its final state rejected (80 atoms, 2×2×2 k-mesh, spin-polarised): 2.5 min on 16 vCPUs (AMD EPYC).", "Together these used 4.7 vCPU-hours."]}}